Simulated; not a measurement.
{"formula": "Nd2WO6", "space_group": "P2_12_12_1", "property": "effective masses", "method": {"name": "r²SCAN without spin–orbit coupling or phonons, as the bare bands' conductivity masses, averaged over each edge's carriers at 300 K", "program": "Our DFT code and BoltzTraP2 26.3.1"}, "notes": ["A carrier's mass is the harmonic mean over directions.", "The distance to the next band is the least at one k-point, among the states within 0.1 eV of the edge.", "Spin–orbit coupling on its heavy atoms can change the masses markedly.", "Real 4f levels, which are left out, can lie within the gap, and then take the place of a band edge.", "Coordinates of k are in the reciprocal axes of the conventional cell.", "The remaining notes are on the crystal's structure and ground state.", "Nd is calculated as trivalent, with its 4f electrons held in the core, so their moment and levels are left out. Its PAW file is pslibrary's, regenerated with an added f projector that was set by agreement with VASP.", "The gap in r²SCAN is usually too narrow, but the 4f levels that are left out, above all Pr's and Tb's, can really lie inside a wide gap, and make the real one narrower still.", "The ground state's values with spin–orbit coupling are our DFT code's without it, plus the changes that VASP finds in r²SCAN, since our DFT code can't add it with our PAW files that hold 4f electrons in the core."], "caution": "Some of these results are doubtful; see the notes after them.", "structure": {"cell": {"a": 5.394, "b": 9.315, "c": 10.202}, "sites": [["Nd", "4a", 0.0253, 0.104, 0.4626], ["Nd", "4a", 0.0301, 0.2191, 0.8693], ["W", "4a", 0.0423, 0.4957, 0.3513], ["O", "4a", 0.066, 0.8505, 0.0244], ["O", "4a", 0.1708, 0.9504, 0.2848], ["O", "4a", 0.1842, 0.636, 0.241], ["O", "4a", 0.1939, 0.6355, 0.8219], ["O", "4a", 0.2195, 0.1098, 0.0642], ["O", "4a", 0.2476, 0.4102, 0.9897]], "relaxed_in": "r²SCAN", "starting_structure": "a calculated one from the Materials Project"}, "values": {"electron_mass_mₑ": 7.5, "electron_masses_by_direction_mₑ": {"along a": 3.3, "along b": 16, "along c": 28}, "electron_density_of_states_mass_mₑ": 10, "effective_density_of_conduction_states_at_300_K_per_cm3": 8.5e+20, "conduction_bottom_at": "near k = (0, 0.2, 0.02)", "distance_to_the_next_conduction_band_eV": 0.0, "hole_mass_mₑ": 14, "hole_masses_by_direction_mₑ": {"along a": 9.4, "along c": 17, "along b": 21}, "hole_density_of_states_mass_mₑ": 14, "effective_density_of_valence_states_at_300_K_per_cm3": 1.3e+21, "valence_top_at": "zone-boundary point k = (0, 0.5, 0.5)", "distance_to_the_next_valence_band_eV": 0.0}, "ground_state": {"method": "r²SCAN", "program": "our DFT code", "energy_above_hull_meV_per_atom": 0, "magnetic_order_without_4f_moments": "none"}, "notes_on_the_results": {"notes": ["The conduction band comes within 0.02 eV of its bottom at the zone-boundary point k = (0, 0.5, 0.5) too.", "Two bands meet at the valence top."], "on_the_method": {"known_error": "We have no test on bands as narrow as its electrons' and holes', whose masses depend strongly on the functional, and whose real carriers often hop as small polarons."}}, "run_times": {"this_property": ["Our DFT code, r²SCAN single point with band energies, 5 runs (36 atoms, 24 k-points): from 28 s (bands at 28 k-points) to 2.7 min (bands at 320 k-points) on 16 vCPUs, summing to 7.9 min.", "Our DFT code, r²SCAN single point with band energies (36 atoms, 24 k-points, bands at 2 k-points): 37 s on 4 vCPUs (AMD EPYC).", "BoltzTraP2, band interpolation and Boltzmann transport (36 atoms, 19 bands, 201 irreducible k-points): 4 s on 4 vCPUs (AMD EPYC).", "Together these used 2.1 vCPU-hours."]}}